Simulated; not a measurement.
{"formula": "ZrPt3", "space_group": "Pm-3m", "property": "Seebeck coefficient against doping and temperature", "of": {"carriers": "electrons"}, "method": {"name": "Boltzmann equation at a constant relaxation time, on r²SCAN's bands with spin–orbit coupling", "program": "The DFT code and BoltzTraP2 26.3.1", "known_error": "In our tests on six undoped semimetals at 300 K, it had the wrong sign in four, and missed the measured coefficients by 9 to 177 μV/K. In later tests with the DFT code on ScAs and WSi₂, whose bands overlap by over 1 eV, it had the right signs, and missed their small coefficients by up to 7 μV/K. Our only test on a doped crystal whose bands overlap by over 0.1 eV in r²SCAN was Cu₃SbSe₄, which is really a semiconductor, and there it missed measured coefficients by up to 340 μV/K."}, "notes": ["Each mass is that of one parabolic band with as many electrons and the same conductivity or Seebeck coefficient. Those are of the electrons alone, and count the undoped crystal's own among them.", "While one sign of carrier conducts, the coefficient depends on how the relaxation time changes with energy, and not on its length. The second set of values has scattering in proportion to the density of states, which in doped crystals missed measurements by more, nearly always falling short, and sometimes had the wrong sign. Among undoped semimetals it had the measured sign in CoSi, NbP, NbAs, TaAs and ScAs, but on r²SCAN's bands not in Fe₂VAl.", "Doping only moves the Fermi level in the static crystal's bands, which is crude at 10²¹ per cm³. Phonon drag and polarons are left out, and whether the crystal can be so doped or so heated isn't calculated.", "The remaining notes are on the crystal's structure and ground state.", "A real form can lie above another if it is made at high pressure or temperature. DFT can also misrank two forms, as r²SCAN puts rutile above anatase, and hcp Co above bcc."], "caution": "Some of these results are doubtful; see the notes after them.", "values": {"net_doping_per_cm3": [1e+18, 1e+19, 1e+20, 1e+21], "seebeck_coefficient_microvolt_per_K": {"300 K": [-13, -13, -17, -19], "600 K": [-20, -20, -22, -32], "900 K": [-24, -24, -26, -40]}, "seebeck_coefficient_with_scattering_by_density_of_states_microvolt_per_K": {"300 K": [60, 60, 53, 24], "600 K": [80, 81, 83, 74], "900 K": [82, 82, 86, 103]}, "conductivity_over_relaxation_time_1e18_per_ohm_m_s": {"300 K": [94, 95, 98, 120], "600 K": [97, 97, 99, 120], "900 K": [98, 98, 100, 120]}, "undoped_seebeck_coefficient_microvolt_per_K": {"300 K": -12, "600 K": -20, "900 K": -24}, "undoped_seebeck_coefficient_with_scattering_by_density_of_states_microvolt_per_K": {"300 K": 60, "600 K": 80, "900 K": 82}, "undoped_conductivity_over_relaxation_time_1e18_per_ohm_m_s": {"300 K": 94, "600 K": 97, "900 K": 98}, "undoped_carriers_of_each_sign_per_cm3": {"300 K": 5.4e+20, "600 K": 5.7e+20, "900 K": 6.1e+20}, "fermi_level_above_the_conduction_band_bottom_eV": {"300 K": [0.83, 0.83, 0.85, 0.94], "600 K": [0.81, 0.81, 0.82, 0.92], "900 K": [0.77, 0.77, 0.79, 0.89]}, "conductivity_mass_in_electron_masses": {"300 K": [0.46, 0.46, 0.47, 0.61], "600 K": [0.49, 0.49, 0.51, 0.65], "900 K": [0.56, 0.56, 0.58, 0.73]}, "seebeck_mass_in_electron_masses": {"300 K": [1.2, 1.2, 1.3, 1.7], "600 K": [1.1, 1.2, 1.2, 1.7], "900 K": [1.2, 1.2, 1.2, 1.7]}, "highest_power_factor_over_relaxation_time_1e10_W_per_m_K2_s": {"300 K": 4.5, "600 K": 12, "900 K": 19}, "doping_at_that_power_factor_per_cm3": {"300 K": 1e+21, "600 K": 1e+21, "900 K": 1e+21}, "seebeck_coefficient_at_that_power_factor_microvolt_per_K": {"300 K": -19, "600 K": -32, "900 K": -40}, "overlap_of_these_bands_eV": 1.82}, "structure": {"cell": {"a": 4.022}, "sites": [["Zr", "1a", 0, 0, 0], ["Pt", "3c", 0, 0.5, 0.5]], "relaxed_in": "r²SCAN", "starting_structure": "a measured one from the Crystallography Open Database"}, "ground_state": {"method": "r²SCAN", "program": "dft", "energy_above_hull_meV_per_atom": 14, "magnetic_order": "none"}, "notes_on_the_results": {"notes": ["The undoped crystal's own electrons and holes change the coefficient by 10 μV/K or more up to 10²¹ per cm³ at 300 K, up to 10²¹ at 600 K and up to 10²¹ at 900 K, and the second set's often at heavier doping and lower temperature too. Those values hang on the overlap, and on giving electrons and holes the same relaxation time. HSE06 gives these bands no gap.", "The bands have an overlap of 1.82 eV, against an overlap of 1.97 eV without spin–orbit coupling. A narrow gap or an overlap can change much with the method, and these results with it.", "Within 0.3 eV of their bottom, the conduction bands have minima at R (one valley). Valleys with a barrier of under 15 meV between them count as one.", "BoltzTraP2 interpolated the bands from 716 k-points that symmetry leaves distinct, and misses further points in and around the overlap by about 1 meV.", "If the real crystal has a gap, even HSE06 may leave it too narrow or closed, since the structure was relaxed without one, which can move the bonds that set it.", "The undoped values hang on the overlap, and the coefficient above all on the assumption that electrons and holes have the same relaxation time. At 300, 600 and 900 K the two sets disagree even in its sign, so the bands alone don't settle it.", "The highest power factor is sought among the dopings of 10¹⁷ to 10²¹ per cm³ that give the coefficient the carriers' own sign, and leave the Fermi level within 0.5 eV of the overlap. At 300, 600 and 900 K it is still rising at one of those limits. At 300, 600 and 900 K its coefficient is under 100 μV/K in size, so the carriers' own conduction of heat would leave a poor thermoelectric.", "The remaining notes are on the crystal's structure and ground state.", "The crystal lies 14 meV per atom above another structure of this formula, one from the Materials Project in space group P6_3/mmc."]}, "run_times": {"this_property": ["r²SCAN+SOC single point with band energies (4 atoms, 864 k-points, bands at 35 k-points): 11 s on 4 vCPUs (AMD EPYC).", "r²SCAN+SOC single point with band energies, 3 runs (4 atoms, 864 k-points): from 12 s (bands at 217 k-points) to 14 s (bands at 252 k-points) on 16 vCPUs (AMD EPYC), summing to 38 s.", "BoltzTraP2, band interpolation and Boltzmann transport (4 atoms, 10 bands, 716 irreducible k-points): 53 s on 4 vCPUs (AMD EPYC).", "BoltzTraP2, band interpolation and search for valleys (4 atoms, 10 bands, 716 irreducible k-points): 44 s on 4 vCPUs (AMD EPYC).", "Together these used 17 vCPU-minutes."]}}